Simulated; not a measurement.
{"formula": "Ba4Ga4SnSe12", "space_group": "P-42_1c", "property": "the band gap in LAK, TASK, mTASK or HLE17, semilocal stand-ins for a hybrid", "method": {"name": "a meta-GGA made for gaps, starting from the crystal as relaxed in r²SCAN+rVV10", "program": "VASP 6.6.1", "settings": {"functional": "mTASK"}, "run_in": "mTASK", "in_general": "Each meta-GGA is self-consistent on the ground state's structure and magnetic order, without spin–orbit coupling. Against measured gaps, our mean signed errors for s–p semiconductors and for insulators over 4.5 eV were: TASK +0.1 and −0.5 eV, mTASK +0.4 and +0.5, LAK −0.2 and −2.4, HLE17 −0.3 and −1.7, and r²SCAN −0.6 and −2.5. All were low for oxides with empty d shells, and TASK averaged −0.7 in oxides and fluorides. VASP gives the levels, and our own scripts find the band edges. Any check in GPAW calls Libxc through a wrapper of our own for LAK and HLE17, and makes some of its PAW files afresh."}, "structure": {"cell": {"a": 13.663, "c": 6.487}, "sites": [["Ba", "8e", 0.0207, 0.3062, 0.4534], ["Ga", "8e", 0.1431, 0.7556, 0.9477], ["Sn", "2a", 0, 0, 0], ["Se", "8e", 0.0138, 0.6417, 0.9559], ["Se", "8e", 0.0919, 0.8947, 0.7422], ["Se", "8e", 0.1961, 0.794, 0.2924]], "relaxed_in": "r²SCAN+rVV10", "starting_structure": "a measured one from the Crystallography Open Database"}, "values": {"band_gap_in_mTASK_in_eV": 2.56, "excess_of_the_least_direct_gap_over_the_band_gap_in_mTASK_in_eV": 0.05}, "notes_on_the_results": {"notes": ["Band gap in mTASK, by VASP, on the structure that r²SCAN+rVV10 gave: 2.56 eV, indirect, from Γ to a point near k = (0, 0, 0.33). The least direct gap is 2.60 eV, at a point near k = (0, 0, 0.28). Here k is in the reciprocal axes of the conventional cell.", "Band gap in r²SCAN+rVV10 itself, by our DFT code in the ground state: 1.93 eV, direct, at Γ."]}, "run_times": {"this_calculation": ["VASP, mTASK ground state and band-edge search (42 atoms, 8 k-points): 89 min on 16 vCPUs (AMD EPYC)."]}}